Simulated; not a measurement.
{"formula": "Bi4Te3Se3", "space_group": "R3m", "property": "Seebeck coefficient against doping and temperature", "of": {"carriers": "electrons"}, "method": {"name": "Boltzmann equation at a constant relaxation time, on HSE06's bands with spin–orbit coupling, as our own script fitted them to its levels and r²SCAN's", "program": "The DFT code and BoltzTraP2 26.3.1", "known_error": "In our tests on five undoped semimetals at 300 K, it had the wrong sign in two, and missed the measured coefficients by 8 to 79 μV/K, while it gave another, Fe₂VAl, a false gap of about 1 eV. In later tests with the DFT code on ScAs and WSi₂, whose bands overlap by over 1 eV, it had the right signs, and missed their small coefficients by up to 7 μV/K. In our tests on 16 doped crystals with gaps under 1 eV in r²SCAN, it missed 66 measured coefficients by 20 μV/K in the median, and nine in ten by under 70. Our checks add no k-points between the lines that a note describes, so a value can occasionally be off by several times what they show, above all where many bands cross near an edge, as in a supercell."}, "notes": ["Each mass is that of one parabolic band with as many electrons and the same conductivity or Seebeck coefficient. Those are of the electrons alone, and count the undoped crystal's own among them.", "While one sign of carrier conducts, the coefficient depends on how the relaxation time changes with energy, and not on its length. The second set of values has scattering in proportion to the density of states, which in doped crystals missed measurements by more, nearly always falling short, and sometimes had the wrong sign.", "Doping only moves the Fermi level in the static crystal's bands, which is crude at 10²¹ per cm³. Phonon drag and polarons are left out, and whether the crystal can be so doped or so heated isn't calculated.", "The remaining notes are on the crystal's structure and ground state.", "The ground state's two gaps alone don't show whether spin–orbit coupling has inverted the bands.", "Without spin–orbit coupling, the gap in r²SCAN+rVV10 of a compound of Pb, Bi or Po can be far wider than the real one, as it is in PbTe and Bi₂Te₃.", "With spin–orbit coupling a gap in r²SCAN+rVV10 is usually too narrow, unless the bands are inverted, so it needn't be nearer the real one than the gap without."], "caution": "Some of these results are doubtful; see the notes after them.", "values": {"net_doping_per_cm3": [1e+18, 1e+19, 1e+20, 1e+21], "seebeck_coefficient_microvolt_per_K": {"300 K": [-220, -162, -44, null], "600 K": [-10, -116, -87, null], "900 K": [-17, -55, -119, null]}, "seebeck_coefficient_with_scattering_by_density_of_states_microvolt_per_K": {"300 K": [-282, -155, -10, null], "600 K": [-171, -165, -37, null], "900 K": [-138, -134, -63, null]}, "seebeck_coefficient_by_axis_microvolt_per_K": {"a": {"300 K": [-232, -165, -43, null], "600 K": [-34, -129, -87, null], "900 K": [-40, -74, -119, null]}, "c": {"300 K": [null, null, -91, null], "600 K": [307, null, -115, null], "900 K": [286, 261, -130, null]}}, "conductivity_over_relaxation_time_1e18_per_ohm_m_s": {"300 K": [0.12, 0.82, 6.7, null], "600 K": [0.88, 1.1, 6.6, null], "900 K": [2.3, 2.4, 6.7, null]}, "conductivity_over_relaxation_time_by_axis_1e18_per_ohm_m_s": {"a": {"300 K": [0.17, 1.2, 9.8, null], "600 K": [1.2, 1.6, 9.8, null], "900 K": [3.2, 3.4, 9.8, null]}, "c": {"300 K": [null, null, 0.35, null], "600 K": [0.19, null, 0.36, null], "900 K": [0.5, 0.42, 0.43, null]}}, "undoped_seebeck_coefficient_microvolt_per_K": {"300 K": 27, "600 K": 8, "900 K": -12}, "undoped_seebeck_coefficient_with_scattering_by_density_of_states_microvolt_per_K": {"300 K": -199, "600 K": -168, "900 K": -138}, "undoped_seebeck_coefficient_by_axis_microvolt_per_K": {"a": {"300 K": 3, "600 K": -18, "900 K": -36}, "c": {"300 K": null, "600 K": 314, "900 K": 288}}, "undoped_conductivity_over_relaxation_time_1e18_per_ohm_m_s": {"300 K": 0.082, "600 K": 0.87, "900 K": 2.3}, "undoped_conductivity_over_relaxation_time_by_axis_1e18_per_ohm_m_s": {"a": {"300 K": 0.11, "600 K": 1.2, "900 K": 3.2}, "c": {"300 K": null, "600 K": 0.2, "900 K": 0.5}}, "undoped_carriers_of_each_sign_per_cm3": {"300 K": 4.9e+17, "600 K": 6.8e+18, "900 K": 2.1e+19}, "fermi_level_above_the_conduction_band_bottom_eV": {"300 K": [-0.05, 0.02, 0.23, null], "600 K": [-0.04, 0.0, 0.21, null], "900 K": [-0.01, 0.01, 0.19, null]}, "conductivity_mass_in_electron_masses": {"300 K": [0.32, 0.34, 0.42, null], "600 K": [0.37, 0.38, 0.42, null], "900 K": [0.4, 0.41, 0.43, null]}, "seebeck_mass_in_electron_masses": {"300 K": [0.34, 0.32, 0.32, null], "600 K": [0.3, 0.3, 0.33, null], "900 K": [0.31, 0.31, 0.35, null]}, "highest_power_factor_over_relaxation_time_1e10_W_per_m_K2_s": {"300 K": 2.2, "600 K": 5.5, "900 K": 12}, "doping_at_that_power_factor_per_cm3": {"300 K": 1e+19, "600 K": 2e+20, "900 K": 4e+20}, "seebeck_coefficient_at_that_power_factor_microvolt_per_K": {"300 K": -162, "600 K": -71, "900 K": -72}, "with_a_coefficient_of_at_least_100_microvolt_per_K": {"highest_power_factor_over_relaxation_time_1e10_W_per_m_K2_s": {"600 K": 4.7, "900 K": 11}, "doping_at_that_power_factor_per_cm3": {"600 K": 7e+19, "900 K": 2e+20}, "seebeck_coefficient_at_that_power_factor_microvolt_per_K": {"600 K": -100, "900 K": -101}}, "gap_of_these_bands_eV": 0.17}, "structure": {"cell": {"a": 4.264, "c": 60.932}, "sites": [["Bi", "3a", 0, 0, 0], ["Bi", "3a", 0, 0, 0.1012], ["Bi", "3a", 0, 0, 0.4961], ["Bi", "3a", 0, 0, 0.6054], ["Te", "3a", 0, 0, 0.1919], ["Te", "3a", 0, 0, 0.6957], ["Te", "3a", 0, 0, 0.9095], ["Se", "3a", 0, 0, 0.3024], ["Se", "3a", 0, 0, 0.4101], ["Se", "3a", 0, 0, 0.7985]], "relaxed_in": "r²SCAN+rVV10", "starting_structure": "a calculated one from the Materials Project"}, "ground_state": {"method": "r²SCAN+rVV10", "program": "dft", "energy_above_hull_meV_per_atom": 1, "magnetic_order": "none"}, "notes_on_the_results": {"notes": ["The bands are r²SCAN's, corrected by a fit to HSE06's own levels at 34 k-points. Near the edges the fit misses a point that is left out of it by about 7 meV, on average.", "The bands have a gap of 0.17 eV, against a gap of 0.16 eV in r²SCAN with spin–orbit coupling. HSE06 was made self-consistent on a thin k-mesh, which can widen a narrow gap by about 0.05 eV.", "The sums count the calculated bands' states within 1.2 eV of the band edges, with BoltzTraP2's limit on the Fermi function's argument (fd._FD_XMAX) set to 60. For the second set, our script finds the mean squared velocity at each energy in bins of 0.005 meV, on up to eight randomly shifted k-meshes.", "BoltzTraP2 interpolated the bands from 732 k-points that symmetry leaves distinct, and misses further points near the edges by about 2 meV. The crystal's lattice planes lie up to 20.3 Å apart, so each k-point near a band edge was put on a line of 16 across the zone, at right angles to those planes. As a check, the sums were repeated with lines of half as many, and with a Fourier series that is smoother from one line to the next, and on a coarser mesh of the interpolated bands, each time with other random shifts. That changes the given tables of Seebeck coefficients and conductivities by 5% or less, with a coefficient's size taken as at least 86 μV/K and at most 500. Any that it changes by over 5%, or doesn't give, is null, as is an axis's coefficient wherever its conductivity is. So is any mass or power factor that rests on one, or itself changes by over 10%, or whose best doping isn't settled.", "The undoped crystal's own electrons and holes change the coefficient by 10 μV/K or more up to 10¹⁸ per cm³ at 300 K, up to 10¹⁹ at 600 K and up to 10¹⁹ at 900 K, and the second set's often at heavier doping and lower temperature too. Those values hang on the gap, and on giving electrons and holes the same relaxation time.", "The undoped values hang on the gap, and the coefficient above all on the assumption that electrons and holes have the same relaxation time. At 300 and 600 K the two sets disagree even in its sign, so the bands alone don't settle it.", "A Seebeck coefficient is also null where the Fermi level would lie over 0.5 eV beyond the gap, which wasn't calculated.", "The values without an axis are for grains of all orientations side by side. It can conduct under 5% as well along c as it does at best, so the coefficient there is of little use, and a few carriers of the other sign can set it.", "The highest power factor is sought among the dopings of 10¹⁷ to 10²¹ per cm³ that give the coefficient the carriers' own sign, and leave the Fermi level within 0.5 eV of the gap. At 900 K it is still rising at one of those limits. At 600 and 900 K its coefficient is under 100 μV/K in size, so the carriers' own conduction of heat would leave a poor thermoelectric."]}, "run_times": {"this_property": ["r²SCAN single point, 2 runs (10 atoms): 17 s (169 k-points) and 19 s (49 k-points) on 4 vCPUs.", "r²SCAN single point with band energies, 2 runs (10 atoms, 100 k-points): 13 s (bands at 7 k-points) and 29 s (bands at 55 k-points) on 4 vCPUs (AMD EPYC).", "r²SCAN+SOC single point with band energies, 13 runs (10 atoms, 64 k-points): from 15 s (bands at 4 k-points) to 2.3 min (bands at 90 k-points) on 16 vCPUs, summing to 17 min.", "Gaussian-process model of a hybrid's correction to the bands, 3 runs: 1 to 2 s each on 4 vCPUs (AMD EPYC), summing to 4 s.", "HSE06+SOC single point with band energies, 3 runs (10 atoms, 16 k-points, light settings): from 2.5 min to 5.7 min (both of those: bands at 9 k-points) on 32 vCPUs (AMD EPYC), summing to 12 min.", "BoltzTraP2, band interpolation and Boltzmann transport, 4 runs (10 atoms, 20 bands): from 35 s (372 irreducible k-points) to 54 s (732 irreducible k-points) on 4 vCPUs (Intel Xeon), summing to 2.8 min.", "Together these used 11 vCPU-hours."]}}